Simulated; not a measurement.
{"formula": "Mg3CuGe2", "space_group": "Pnma", "property": "electric field gradients and quadrupole couplings", "method": {"name": "r²SCAN", "program": "dft", "known_error": "In our tests on 74 crystals, 83 quadrupole couplings of various elements lay typically 10% from the measured ones, and within 25% four times in five, though small ones can be far off."}, "notes": ["The gradients are for atoms at rest. Vzz is the tensor's principal value of largest size. A coupling is the size of eQVzz/h, for the isotope's tabulated quadrupole moment Q (Stone, IAEA, INDC(NDS)-0833, 2021). A site's number counts its element's sites in the structure's order."], "caution": "Some of these results are doubtful; see the notes after them.", "structure": {"cell": {"a": 10.51, "b": 3.998, "c": 10.71}, "sites": [["Mg", "4c", 0.0533, 0.25, 0.1155], ["Mg", "4c", 0.223, 0.25, 0.7915], ["Mg", "4c", 0.3749, 0.25, 0.0483], ["Cu", "4c", 0.1221, 0.25, 0.3637], ["Ge", "4c", 0.3099, 0.25, 0.488], ["Ge", "4c", 0.4903, 0.25, 0.8071]], "relaxed_in": "r²SCAN", "starting_structure": "a guess, made by putting other elements into a known structure and scaling its cell"}, "values": {"sites": {"Mg1": {"Vzz_1e21_V_per_m2": 0.4, "asymmetry": 0.91, "isotope": "25Mg", "quadrupole_coupling_size_MHz": 1.94, "highest_NQR_line_MHz": 0.52}, "Mg2": {"Vzz_1e21_V_per_m2": -1.63, "asymmetry": 0.9, "isotope": "25Mg", "quadrupole_coupling_size_MHz": 7.86, "highest_NQR_line_MHz": 2.12}, "Mg3": {"Vzz_1e21_V_per_m2": 0.7, "asymmetry": 0.64, "isotope": "25Mg", "quadrupole_coupling_size_MHz": 3.35, "highest_NQR_line_MHz": 0.941}, "Cu": {"Vzz_1e21_V_per_m2": 5.25, "asymmetry": 0.0, "Vzz_axis": "at 84° to its shortest bond (to Ge)", "isotope": "63Cu", "quadrupole_coupling_size_MHz": 27.9, "highest_NQR_line_MHz": 14.0}, "Ge1": {"Vzz_1e21_V_per_m2": -8.45, "asymmetry": 0.28, "isotope": "73Ge", "quadrupole_coupling_size_MHz": 40.0, "highest_NQR_line_MHz": 6.63}, "Ge2": {"Vzz_1e21_V_per_m2": 6.56, "asymmetry": 0.23, "isotope": "73Ge", "quadrupole_coupling_size_MHz": 31.1, "highest_NQR_line_MHz": 5.16}}}, "ground_state": {"method": "r²SCAN", "program": "dft", "energy_above_hull_meV_per_atom": 95, "magnetic_order": "none"}, "notes_on_the_results": {"notes": ["Among the atoms of Cu, Vzz lies along 2 different directions.", "By Löwdin's projections, Cu's d orbitals hold 9.76 electrons, and dxy + dx²−y² − (dxz + dyz)/2 − dz² is −0.06, with z along the axis of Vzz. These counts move charge from anions to cations, so they compare only between sites with like neighbours, and to about 0.03 electron. A positive imbalance makes Vzz more positive, but uneven p orbitals, which aren't counted, often outweigh it.", "At Mg1, Mg2, Mg3, Ge1 and Ge2, a coarser mesh of k-points may change the gradient by up to a quarter, or by 0.04 × 10²¹ V/m² where it is small.", "Where the asymmetry is near 1, Vzz's sign and axis say little."]}, "run_times": {"this_property": ["r²SCAN single point with electric field gradients, 2 runs (24 atoms): 34 s (216 k-points) and 49 s (384 k-points) on 16 vCPUs (Intel Xeon).", "r²SCAN single point (24 atoms, 216 k-points): 51 s on 16 vCPUs (Intel Xeon).", "Together these used 36 vCPU-minutes."]}}